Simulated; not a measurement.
{"formula": "CH3CsN2O", "space_group": "P2_12_12_1", "property": "Seebeck coefficient against doping and temperature", "of": {"carriers": "electrons"}, "method": {"name": "Boltzmann equation at a constant relaxation time, on HSE06's bands with spin–orbit coupling, as our own script fitted them to its levels and r²SCAN's", "program": "The DFT code and BoltzTraP2 26.3.1", "known_error": "In our only tests with gaps over 1 eV in r²SCAN, on three oxides and TiCoSb, whose gaps reach 2.2 eV, it fell short of all 14 measured coefficients, typically by a third. Our checks add no k-points between the lines that a note describes, so a value can occasionally be off by several times what they show, above all where many bands cross near an edge, as in a supercell."}, "notes": ["Each mass is that of one parabolic band with as many electrons and the same conductivity or Seebeck coefficient.", "The values without an axis are for grains of all orientations side by side.", "While one sign of carrier conducts, the coefficient depends on how the relaxation time changes with energy, and not on its length. The second set of values has scattering in proportion to the density of states, which in doped crystals missed measurements by more, nearly always falling short, and sometimes had the wrong sign.", "The highest power factor is sought among the dopings of 10¹⁷ to 10²¹ per cm³ that give the coefficient the carriers' own sign, and leave the Fermi level within 0.5 eV of the gap.", "Doping only moves the Fermi level in the static crystal's bands, which is crude at 10²¹ per cm³. Phonon drag and polarons are left out, and whether the crystal can be so doped or so heated isn't calculated.", "The remaining notes are on the crystal's structure and ground state.", "The gap in r²SCAN+rVV10 is typically 20 to 30% too narrow, by our tests."], "values": {"net_doping_per_cm3": [1e+18, 1e+19, 1e+20, 1e+21], "seebeck_coefficient_microvolt_per_K": {"300 K": [-462, -268, -104, -30], "600 K": [-558, -362, -179, -62], "900 K": [-620, -422, -233, -90]}, "seebeck_coefficient_with_scattering_by_density_of_states_microvolt_per_K": {"300 K": [-411, -218, null, 0], "600 K": [-498, -301, -120, -7], "900 K": [-551, -353, -164, -21]}, "seebeck_coefficient_by_axis_microvolt_per_K": {"a": {"300 K": [null, null, null, -30], "600 K": [null, null, -171, -62], "900 K": [null, null, -224, -86]}, "b": {"300 K": [-459, -265, -100, -26], "600 K": [-552, -355, -171, -54], "900 K": [-610, -413, -223, -83]}, "c": {"300 K": [null, null, null, null], "600 K": [-566, -369, -186, -65], "900 K": [-628, -431, -241, -94]}}, "conductivity_over_relaxation_time_1e18_per_ohm_m_s": {"300 K": [null, null, 3.2, 22], "600 K": [0.032, 0.31, 3.0, 21], "900 K": [0.028, 0.28, 2.7, 20]}, "conductivity_over_relaxation_time_by_axis_1e18_per_ohm_m_s": {"a": {"300 K": [null, null, null, 15], "600 K": [null, null, 2.3, 15], "900 K": [null, null, 2.0, 14]}, "b": {"300 K": [0.026, 0.26, 2.3, 14], "600 K": [0.023, 0.23, 2.1, 13], "900 K": [0.019, 0.19, 1.8, 12]}, "c": {"300 K": [null, null, 4.7, 37], "600 K": [0.046, 0.46, 4.5, 35], "900 K": [0.043, 0.43, 4.1, 33]}}, "fermi_level_above_the_conduction_band_bottom_eV": {"300 K": [-0.07, -0.01, 0.09, 0.34], "600 K": [-0.21, -0.08, 0.06, 0.33], "900 K": [-0.37, -0.19, 0.01, 0.31]}, "conductivity_mass_in_electron_masses": {"300 K": [null, null, 0.87, 1.3], "600 K": [0.89, 0.9, 0.95, 1.3], "900 K": [1.0, 1.0, 1.1, 1.4]}, "seebeck_mass_in_electron_masses": {"300 K": [0.78, 0.79, 0.81, null], "600 K": [0.83, 0.83, 0.86, 1.1], "900 K": [0.89, 0.89, 0.91, 1.1]}, "highest_power_factor_over_relaxation_time_1e10_W_per_m_K2_s": {"300 K": null, "600 K": 10, "900 K": 18}, "doping_at_that_power_factor_per_cm3": {"300 K": null, "600 K": 2e+20, "900 K": 4e+20}, "seebeck_coefficient_at_that_power_factor_microvolt_per_K": {"300 K": null, "600 K": -134, "900 K": -140}, "gap_of_these_bands_eV": 5.82}, "structure": {"cell": {"a": 6.37, "b": 7.179, "c": 8.81}, "sites": [["Cs", "4a", 0.1526, 0.0761, 0.1279], ["C", "4a", 0.1911, 0.5842, 0.0489], ["O", "4a", 0.0406, 0.4682, 0.0627], ["N", "4a", 0.1762, 0.393, 0.6719], ["N", "4a", 0.2179, 0.6859, 0.9238], ["H", "4a", 0.0402, 0.3198, 0.6544], ["H", "4a", 0.1555, 0.229, 0.439], ["H", "4a", 0.181, 0.4929, 0.7549]], "relaxed_in": "r²SCAN+rVV10", "starting_structure": "a calculated one from the Materials Project"}, "ground_state": {"method": "r²SCAN+rVV10", "program": "dft", "energy_above_hull_meV_per_atom": 4, "magnetic_order": "none"}, "notes_on_the_results": {"notes": ["The bands are r²SCAN's, corrected by a fit to HSE06's own levels at 36 k-points. Near the edges the fit misses a point that is left out of it by about 2 meV, on average.", "The bands have a gap of 5.82 eV, against a gap of 4.98 eV in r²SCAN with spin–orbit coupling.", "Within 0.3 eV of their bottom, the conduction bands have minima at Γ (one valley).", "The sums count the calculated bands' states within 1.2 eV of the band edges, with BoltzTraP2's limit on the Fermi function's argument (fd._FD_XMAX) set to 60. For the second set, our script finds the mean squared velocity at each energy in bins of 0.005 meV, on up to eight randomly shifted k-meshes.", "BoltzTraP2 interpolated the bands from 288 k-points that symmetry leaves distinct, and misses further points near the edges by about 1 meV. The crystal's lattice planes lie up to 8.8 Å apart, so each k-point near a band edge was put on a line of 12 across the zone, at right angles to those planes. As a check, the sums were repeated with lines of half as many, and with a Fourier series that is smoother from one line to the next, each time with other random shifts. That changes the given tables of Seebeck coefficients and conductivities by 5% or less, with a coefficient's size taken as at least 86 μV/K and at most 500. Any that it changes by over 5%, or doesn't give, is null, as is an axis's coefficient wherever its conductivity is. So is any mass or power factor that rests on one, or itself changes by over 10%, or whose best doping isn't settled."]}, "run_times": {"this_property": ["r²SCAN single point (32 atoms, 24 k-points): 16 s on 4 vCPUs (AMD EPYC).", "r²SCAN single point (32 atoms, 96 k-points): 13 s on 16 vCPUs (AMD EPYC).", "r²SCAN single point with band energies (32 atoms, 24 k-points, bands at 52 k-points): 16 s on 16 vCPUs (AMD EPYC).", "r²SCAN single point with band energies (32 atoms, 24 k-points, bands at 4 k-points): 18 s on 4 vCPUs (AMD EPYC).", "r²SCAN+SOC single point with band energies, 4 runs (32 atoms, 24 k-points): from 22 s (bands at 6 k-points) to 64 s (bands at 55 k-points) on 16 vCPUs (AMD EPYC), summing to 2.5 min.", "Gaussian-process model of a hybrid's correction to the bands, 3 runs: 2 s each on 4 vCPUs (AMD EPYC), summing to 6 s.", "HSE06+SOC single point with band energies, 2 runs (32 atoms, 12 k-points, light settings): 3.5 min (bands at 12 k-points) and 5.0 min (bands at 18 k-points) on 16 vCPUs (AMD EPYC).", "r²SCAN+SOC single point with band energies, 2 runs (32 atoms, 24 k-points, bands at 106 k-points): 3.0 to 4.5 min each on 16 vCPUs (Intel Xeon).", "BoltzTraP2, band interpolation and Boltzmann transport, 3 runs (32 atoms, 32 bands): from 36 s (196 irreducible k-points) to 40 s (288 irreducible k-points) on 4 vCPUs (AMD EPYC), summing to 1.9 min.", "BoltzTraP2, band interpolation and search for valleys (32 atoms, 32 bands, 82 irreducible k-points): 2 s on 4 vCPUs (AMD EPYC).", "Together these used 5.2 vCPU-hours."]}}